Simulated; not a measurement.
{"formula": "LiBiInO4", "space_group": "Imma", "property": "band gap", "method": {"name": "HSE06, without phonons or spin–orbit coupling, but for the values that name the coupling", "program": "dft", "known_error": "In our tests HSE06 closed several narrow gaps, of up to 0.3 eV, and an optical one of 0.75 eV. A zero can also be false where the real crystal has a lower symmetry."}, "notes": ["The calculation keeps the crystal's symmetry, so it could miss a gap that needs orbitals or charges to order, or atoms to pair."], "caution": "The crystal's structure or ground state is in some doubt; see the notes after the results.", "values": {"band_gap_eV": 0.0, "band_gap_with_spin_orbit_eV": 0.0}, "structure": {"cell": {"a": 6.387, "b": 6.821, "c": 9.173}, "sites": [["Li", "4e", 0, 0.25, 0.6223], ["Bi", "4a", 0, 0, 0], ["In", "4c", 0.25, 0.25, 0.25], ["O", "8h", 0, 0.0319, 0.2418], ["O", "8i", 0.2306, 0.25, 0.0076]], "relaxed_in": "r²SCAN", "starting_structure": "a calculated one from the Alexandria database"}, "ground_state": {"method": "r²SCAN", "program": "dft", "energy_above_hull_meV_per_atom": 127, "band_gap_eV": 0.0, "band_gap_with_spin_orbit_eV": 0.0, "magnetic_order": "none"}, "notes_on_the_results": {"notes": ["The valence and conduction bands overlap, by at least 0.09 eV.", "When HSE06 is made self-consistent with spin–orbit coupling, any gap is still under 0.05 eV.", "The remaining notes are on the crystal's structure and ground state.", "By the formula's charges, its Bi has a partly filled s shell, so in the real crystal those ions may split into two valences and open a gap. In our tests BaBiO₃, SrBiO₃ and BiO₂ were metals with one Bi site, but had gaps in lower forms with two."]}, "run_times": {"this_property": ["HSE06 single point with band energies (14 atoms, 75 k-points, bands at 11 k-points): 30 s on 16 vCPUs (Intel Xeon).", "HSE06+SOC single point with band energies (14 atoms, 75 k-points, bands at 1 k-point): 1.8 min on 32 vCPUs (Intel Xeon).", "Together these used 65 vCPU-minutes."]}}